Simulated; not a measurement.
{"material": "amorphous SiO₂/largely crystalline HfO₂ with an oxide layer of 50% W and 50% Zr, at 10.9×10¹⁴ cations/cm²", "family": "thinner and thicker dipole layers between amorphous silica and largely crystalline hafnia", "design": {"dopant": "Zr", "codopant": "W", "share": 50, "cations": 12}, "added_cations_1e14_per_cm2": {"W": 5.44, "Zr": 5.44}, "method": "Learned potentials made this structure. NEP89 quenched the two films, and PET-MAD relaxed them, and then, with every mass set to 25 u, melted the middle of the stack at 5000 K, held it at 3200 K for 4.5 ps, cooled it to 1400 K in 9 ps and then to 100 K, and relaxed it. r²SCAN at 500 eV (PAW, Γ point, dipole correction) then relaxed it for up to 12 steps, towards 0.12 eV/Å. Atoms tagged 0 stayed where the potentials put them, and those tagged 2 moved as one body. The undoped stacks' and crystalline oxides' values were calculated beforehand in the DFT code, with the same PAW files. A threshold shift is the vacuum step of a blank, which is the same stack with a layer of HfO₂, less this stack's. The blank's layer has as many cations as this one. What HSE06 adds to the blank is taken from a blank with eight. No cell was tested for whether bonds still join the silica to the hafnia.", "check_against_measurements": "At this dose the method failed its check. With La, Al and Y, mean shifts from the blank were 0.37 V off, where predicting no shift gives 0.29, though the three came out in the measured order. From the stack with no layer, which wasn't the check's zero, they were 0.20 V off. The measured values were interpolated or scaled from other doses, and the other elements and quantities are unchecked at this one. No measured shift was compared for W. No measured shift was compared for Zr.", "limits": "There is no silicon channel, gate metal or fixed charge, and the layer was put at the interface by hand. The potentials have no explicit long-range electrostatics. PET-MAD's energies favour large dipoles more than r²SCAN's do, so it probably exaggerates differences between layers. The slab's free faces can set its gap. The melt's height is fixed by an assumed volume for each oxide, which the added thickness mostly repeats.", "note": "This is one small glass. Its step scatters from glass to glass by 0.6 to 1.2 V, depending on the layer, so only the mean of many is a prediction. A state's shares are as the DFT code divides it among the atoms, and another division would give other shares.", "zero_of_the_shifts": "The blank only adds HfO₂ to HfO₂, which should shift nothing, yet its vacuum step lies 0.41 ± 0.05 V from that of the stack with no layer, for an unknown cause. So the zero of these shifts is unsure by about that much, and those from the blank were mostly more negative than the measured ones. This layer's mean shift is negative from the blank and positive from the stack with no layer, so the calculation doesn't show which way it moves a threshold.", "threshold_shift_of_all_cells_V": {"mean": -0.16, "standard_error": 0.068, "cells": 128, "mean_from_the_stack_with_no_layer": 0.25}, "r2SCAN": {"vacuum_step_hafnia_less_silica_eV": -1.179, "slab_gap_eV": 2.865, "highest_filled_state_shares": {"O": 0.95, "Si": 0.0, "Hf": 0.05, "Zr": 0.0, "W": 0.0}, "lowest_empty_state_shares": {"O": 0.39, "Si": 0.02, "Hf": 0.0, "Zr": 0.02, "W": 0.57}, "threshold_shift_V": -0.95, "largest_force_left_eV_per_angstrom": 1.068, "dopants": {"W": {"effective_coordination_number": 4.88, "oxygen_bond_angstrom": 1.867, "share_of_its_oxygens_on_Si": 0.17, "share_of_its_oxygens_on_Hf": 0.3}, "Zr": {"effective_coordination_number": 5.37, "oxygen_bond_angstrom": 2.088, "share_of_its_oxygens_on_Si": 0.11, "share_of_its_oxygens_on_Hf": 0.43}}, "Si_O_Si_bridges": 44, "oxygens_on_one_Si": 8, "O_O_bonds": 0}, "structure_from_the_learned_potentials": {"cell_angstrom": [10.5, 10.5, 32.0], "elements": "O Si O O O O O O O O O O O Si Si Si O O Si Si O O O O Si Si O Si Si O Si O Si O O O O Si O Si Si O O O Si O O O O O Si O O O O O O O Si O Si O Si O O Si Si Si Si O O O O Hf O O O Hf O O O Hf O O Hf O O Hf Hf O O Hf O O O O Hf O O O O Hf Hf O Hf O Hf Hf O Hf O O O Hf O O Hf O O Hf O O O Hf Hf O Hf O O O O Hf Hf O O Hf O O O O O Hf O O O O Zr O O O O O O W O O W O O O O O O O O O O Zr W W O O W O O O Zr Zr Zr O O O Zr W O O", "tags": "100110001110111100110010000011100110110001111101011010011110000111001100121121222111221122211111122121222221211212221121221121112212211221112221111111111111111111111111111111111111111111", "positions_angstrom": [[6.944, 9.457, 12.963], [8.002, 7.991, 6.207], [7.133, 3.147, 7.578], [7.887, 6.578, 9.637], [0.11, 4.182, 12.902], [8.863, 3.274, 5.67], [6.727, 7.056, 5.82], [1.797, 2.548, 8.657], [6.084, 7.272, 14.351], [9.969, 8.947, 15.206], [2.123, 7.071, 10.747], [3.029, 1.208, 6.743], [7.42, 5.361, 19.771], [7.252, 0.014, 11.768], [10.197, 3.958, 11.353], [3.656, 5.441, 14.445], [7.755, 9.486, 5.545], [6.931, 1.698, 5.321], [4.721, 4.866, 11.54], [2.377, 8.508, 11.418], [6.109, 5.636, 7.953], [7.339, 0.576, 7.681], [0.14, 2.522, 10.748], [2.779, 5.827, 8.558], [5.842, 5.8, 6.366], [6.678, 1.872, 8.448], [9.803, 2.257, 8.126], [6.895, 0.259, 6.123], [4.934, 9.308, 9.723], [0.474, 6.489, 14.215], [0.711, 4.864, 14.235], [10.271, 7.116, 8.338], [10.006, 3.238, 6.807], [1.011, 9.394, 11.508], [5.762, 3.624, 11.687], [5.298, 10.439, 6.125], [5.55, 5.867, 10.606], [7.179, 2.882, 11.381], [10.113, 4.796, 7.253], [2.876, 5.554, 6.959], [8.895, 7.682, 8.996], [7.165, 2.199, 9.912], [8.526, 3.849, 11.413], [6.165, 10.136, 10.526], [6.316, 8.873, 14.334], [2.303, 4.566, 14.283], [8.03, 8.326, 7.792], [0.624, 4.991, 10.414], [1.516, 6.285, 6.374], [7.084, 1.548, 12.317], [10.169, 9.885, 10.714], [4.183, 9.732, 8.29], [8.879, 0.031, 11.473], [0.881, 2.665, 6.158], [4.234, 6.1, 6.235], [9.433, 8.583, 10.159], [3.252, 6.91, 15.075], [3.667, 9.218, 10.735], [2.154, 5.589, 10.092], [3.01, 3.944, 6.765], [10.464, 6.344, 6.914], [6.355, 4.455, 5.551], [4.367, 0.51, 7.328], [7.036, 9.325, 15.69], [0.276, 0.322, 9.526], [6.29, 6.485, 9.333], [2.219, 2.569, 7.077], [7.271, 3.165, 5.965], [0.402, 1.916, 9.275], [5.615, 7.94, 9.238], [9.401, 7.14, 5.908], [5.075, 1.674, 8.231], [7.507, 9.895, 22.812], [9.236, 10.065, 26.251], [0.573, 5.478, 18.689], [2.192, 1.733, 21.097], [5.736, 8.601, 24.858], [9.086, 5.476, 22.633], [2.236, 0.824, 24.671], [2.237, 3.35, 24.859], [7.487, 0.858, 26.627], [7.429, 8.397, 21.407], [2.142, 9.331, 21.171], [3.614, 10.424, 19.18], [7.485, 7.483, 25.148], [3.984, 6.109, 26.619], [2.005, 6.882, 20.9], [2.273, 0.466, 22.604], [2.236, 10.066, 26.252], [3.987, 8.917, 26.679], [9.234, 0.819, 24.668], [5.821, 0.648, 22.524], [7.616, 1.894, 22.919], [9.198, 3.984, 21.178], [3.247, 9.055, 16.781], [7.512, 7.109, 22.99], [7.205, 3.503, 20.793], [3.986, 0.859, 26.622], [2.236, 8.599, 24.86], [0.644, 7.303, 22.967], [5.737, 6.075, 24.666], [2.191, 5.688, 22.543], [3.986, 2.234, 25.152], [9.236, 3.344, 24.863], [5.736, 4.818, 26.248], [7.483, 3.669, 26.678], [3.985, 7.485, 25.149], [0.536, 3.076, 21.326], [7.485, 8.917, 26.674], [5.506, 6.124, 19.143], [5.82, 9.606, 21.021], [0.487, 3.666, 26.678], [7.23, 4.584, 22.619], [5.737, 10.068, 26.251], [9.238, 8.596, 24.86], [0.483, 6.107, 26.628], [9.226, 0.501, 22.586], [3.92, 7.219, 22.907], [9.24, 6.068, 24.667], [4.093, 8.503, 21.237], [2.23, 6.073, 24.669], [3.987, 3.668, 26.677], [0.451, 4.647, 22.846], [3.855, 3.071, 21.213], [0.486, 7.479, 25.153], [9.214, 7.613, 17.476], [5.563, 5.731, 22.593], [0.356, 2.953, 19.099], [0.487, 8.916, 26.679], [7.486, 6.11, 26.619], [5.31, 4.591, 20.7], [2.236, 4.817, 26.251], [7.485, 2.231, 25.153], [9.336, 9.245, 21.206], [3.924, 4.601, 22.819], [0.486, 2.231, 25.152], [5.736, 3.351, 24.857], [0.5, 9.85, 22.779], [7.572, 7.899, 19.416], [0.431, 1.924, 23.042], [5.739, 0.825, 24.67], [9.236, 4.816, 26.251], [0.484, 0.856, 26.623], [9.737, 1.344, 20.8], [3.259, 4.625, 10.84], [6.519, 1.741, 16.799], [3.976, 3.544, 17.479], [7.511, 3.991, 15.608], [0.498, 8.126, 19.505], [3.465, 1.51, 16.826], [0.011, 4.429, 15.637], [7.893, 2.579, 19.082], [3.978, 1.933, 23.009], [2.796, 0.102, 17.683], [2.166, 4.27, 21.028], [5.747, 2.057, 21.094], [3.177, 8.768, 14.711], [1.151, 7.229, 16.826], [3.991, 7.687, 19.315], [6.28, 6.931, 17.36], [3.912, 2.82, 19.192], [8.939, 4.815, 17.744], [1.931, 3.781, 17.112], [5.708, 7.077, 21.072], [4.685, 4.798, 15.525], [4.399, 5.479, 13.003], [2.88, 8.274, 12.948], [6.604, 5.846, 15.695], [7.476, 3.094, 17.211], [0.185, 3.977, 17.536], [4.781, 9.582, 14.435], [9.512, 6.765, 21.137], [0.525, 8.352, 21.38], [1.031, 0.34, 18.066], [1.923, 9.923, 14.76], [4.04, 9.969, 22.703], [7.598, 8.766, 17.516], [2.154, 6.903, 18.687], [9.679, 1.176, 18.796], [8.502, 6.553, 15.346], [3.669, 5.453, 18.322], [8.331, 10.377, 18.291], [9.079, 6.355, 19.139], [10.147, 7.337, 15.707], [6.052, 4.252, 17.792], [9.425, 2.453, 17.071]]}, "structure_after_r2SCAN": {"cell_angstrom": [10.5, 10.5, 32.0], "elements": "O Si O O O O O O O O O O O Si Si Si O O Si Si O O O O Si Si O Si Si O Si O Si O O O O Si O Si Si O O O Si O O O O O Si O O O O O O O Si O Si O Si O O Si Si Si Si O O O O Hf O O O Hf O O O Hf O O Hf O O Hf Hf O O Hf O O O O Hf O O O O Hf Hf O Hf O Hf Hf O Hf O O O Hf O O Hf O O Hf O O O Hf Hf O Hf O O O O Hf Hf O O Hf O O O O O Hf O O O O Zr O O O O O O W O O W O O O O O O O O O O Zr W W O O W O O O Zr Zr Zr O O O Zr W O O", "tags": "100110001110111100110010000011100110110001111101011010011110000111001100121121222111221122211111122121222221211212221121221121112212211221112221111111111111111111111111111111111111111111", "positions_angstrom": [[6.934, 9.437, 12.79], [8.002, 7.991, 6.207], [7.133, 3.147, 7.578], [7.9, 6.576, 9.628], [0.341, 4.039, 12.812], [8.863, 3.274, 5.67], [6.727, 7.056, 5.82], [1.797, 2.548, 8.657], [6.411, 7.202, 14.162], [10.27, 8.98, 14.506], [2.192, 7.019, 10.853], [3.029, 1.208, 6.743], [8.03, 5.521, 19.515], [7.262, 0.055, 11.676], [10.273, 3.905, 11.31], [4.015, 5.411, 14.278], [7.755, 9.486, 5.545], [6.931, 1.698, 5.321], [4.78, 4.84, 11.425], [2.37, 8.498, 11.473], [6.109, 5.636, 7.953], [7.339, 0.576, 7.681], [0.165, 2.457, 10.716], [2.779, 5.827, 8.558], [5.842, 5.8, 6.366], [6.678, 1.872, 8.448], [9.803, 2.257, 8.126], [6.895, 0.259, 6.123], [4.929, 9.323, 9.73], [0.788, 6.466, 13.744], [1.073, 4.872, 13.97], [10.271, 7.116, 8.338], [10.006, 3.238, 6.807], [1.013, 9.391, 11.427], [5.816, 3.61, 11.601], [5.298, 10.439, 6.125], [5.55, 5.834, 10.475], [7.246, 2.883, 11.349], [10.113, 4.796, 7.253], [2.876, 5.554, 6.959], [8.895, 7.682, 8.996], [7.263, 2.187, 9.884], [8.605, 3.833, 11.429], [6.139, 10.226, 10.453], [6.457, 8.805, 14.197], [2.657, 4.559, 14.038], [8.03, 8.326, 7.792], [0.663, 4.958, 10.36], [1.516, 6.285, 6.374], [7.113, 1.562, 12.296], [10.175, 9.895, 10.648], [4.183, 9.732, 8.29], [8.886, 0.094, 11.358], [0.881, 2.665, 6.158], [4.234, 6.1, 6.235], [9.414, 8.585, 10.16], [3.725, 6.834, 14.982], [3.692, 9.168, 10.788], [2.192, 5.572, 10.099], [3.01, 3.944, 6.765], [10.464, 6.344, 6.914], [6.355, 4.455, 5.551], [4.367, 0.51, 7.328], [7.277, 9.383, 15.442], [0.304, 0.28, 9.43], [6.315, 6.521, 9.287], [2.219, 2.569, 7.077], [7.271, 3.165, 5.965], [0.412, 1.882, 9.239], [5.654, 7.981, 9.243], [9.401, 7.14, 5.908], [5.075, 1.674, 8.231], [8.082, 9.971, 22.478], [9.836, 10.113, 25.931], [1.202, 5.751, 18.154], [2.777, 1.847, 20.785], [6.336, 8.649, 24.537], [9.694, 5.585, 22.287], [2.836, 0.872, 24.351], [2.837, 3.397, 24.539], [8.087, 0.906, 26.306], [7.963, 8.499, 21.08], [2.716, 9.475, 20.84], [3.951, 10.565, 18.776], [8.086, 7.53, 24.827], [4.585, 6.157, 26.298], [2.741, 7.048, 20.585], [2.845, 0.559, 22.28], [2.837, 10.114, 25.932], [4.588, 8.965, 26.358], [9.834, 0.866, 24.348], [6.384, 0.72, 22.202], [8.21, 1.959, 22.616], [9.772, 4.059, 20.901], [3.609, 8.84, 16.862], [8.159, 7.194, 22.644], [7.786, 3.63, 20.497], [4.587, 0.907, 26.302], [2.837, 8.647, 24.54], [1.248, 7.382, 22.619], [6.337, 6.123, 24.346], [2.791, 5.781, 22.201], [4.586, 2.282, 24.831], [9.836, 3.392, 24.542], [6.337, 4.866, 25.927], [8.083, 3.716, 26.357], [4.585, 7.533, 24.829], [1.117, 3.181, 21.038], [8.085, 8.964, 26.354], [6.084, 6.218, 18.851], [6.355, 9.698, 20.706], [1.088, 3.714, 26.357], [7.824, 4.674, 22.33], [6.337, 10.115, 25.931], [9.838, 8.644, 24.539], [1.084, 6.155, 26.307], [9.801, 0.57, 22.276], [4.52, 7.268, 22.636], [9.84, 6.116, 24.346], [4.614, 8.541, 20.982], [2.831, 6.121, 24.348], [4.587, 3.716, 26.357], [1.049, 4.736, 22.53], [4.435, 3.161, 20.905], [1.086, 7.527, 24.832], [9.742, 7.792, 17.034], [6.157, 5.797, 22.287], [0.857, 3.152, 18.832], [1.087, 8.963, 26.358], [8.086, 6.158, 26.298], [5.899, 4.691, 20.386], [2.836, 4.865, 25.93], [8.085, 2.279, 24.832], [9.926, 9.285, 20.866], [4.516, 4.668, 22.498], [1.087, 2.278, 24.831], [6.336, 3.399, 24.536], [1.075, 9.915, 22.45], [8.181, 8.043, 19.088], [1.032, 1.983, 22.725], [6.339, 0.873, 24.35], [9.837, 4.864, 25.931], [1.084, 0.904, 26.302], [10.295, 1.44, 20.506], [3.288, 4.571, 10.811], [7.059, 1.855, 16.526], [4.529, 3.599, 17.158], [8.044, 4.056, 15.267], [1.176, 8.247, 19.132], [4.002, 1.6, 16.54], [0.452, 4.618, 15.43], [8.414, 2.708, 18.778], [4.564, 1.989, 22.683], [3.143, 0.203, 17.275], [2.743, 4.379, 20.7], [6.338, 2.169, 20.809], [3.215, 8.678, 14.858], [1.63, 7.555, 16.1], [4.669, 7.802, 19.026], [6.86, 7.03, 17.096], [4.533, 2.943, 18.889], [9.468, 4.943, 17.496], [2.472, 3.834, 16.802], [6.294, 7.171, 20.792], [5.119, 4.688, 15.214], [4.61, 5.629, 12.808], [2.667, 8.465, 13.096], [7.016, 5.826, 15.482], [8.063, 3.194, 16.878], [0.763, 4.156, 17.275], [4.871, 9.305, 14.44], [10.238, 6.796, 20.739], [1.127, 8.447, 21.034], [1.444, 0.595, 17.753], [2.35, 10.165, 15.249], [4.603, 10.024, 22.411], [8.075, 8.902, 17.201], [2.875, 7.194, 18.212], [10.138, 1.336, 18.512], [8.85, 6.619, 14.979], [4.227, 5.61, 17.952], [8.836, 10.516, 17.955], [9.664, 6.539, 18.762], [10.465, 7.434, 15.179], [6.627, 4.423, 17.422], [9.946, 2.588, 16.762]]}, "run_times": ["melt and quench of 2 cells with the learned potential PET-MAD, 64 runs (186 atoms): 4,592 to 6,851 s each on 4 vCPUs (AMD EPYC).", "r²SCAN relaxation, 128 runs (186 atoms): 148 to 1,033 s each on 16 vCPUs (AMD EPYC, Intel Xeon).", "HSE06 single point, 4 runs (186 atoms): 611 to 1,264 s each on 16 vCPUs (AMD EPYC, Intel Xeon)."]}